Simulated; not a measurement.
{"formula": "IrPtGe4", "space_group": "I4_1/amd", "property": "optical response and colour of a metal", "method": {"name": "r²SCAN", "program": "dft", "known_error": "In our tests on 21 metals, its reflectance near 633 nm missed the measured one by 4 percentage points in the median, but by 19 to 28 in copper, TiN and AuAl₂, and in an earlier test by 38 in VN."}, "notes": ["The spectrum is that of independent particles, without local fields or spin–orbit coupling. The free electrons' damping isn't calculated, but taken as 0.1 eV. The transitions between bands are smeared by 0.1 eV, and their lifetimes, which would smooth peaks and dips, are left out.", "A reflectance is a flat surface's at normal incidence, and the colour is that of its mirror reflection in daylight. They and ε are means over polarisations. The film is free-standing and has that mean ε, and the sunlight is AM1.5G. The sphere is far smaller than the wavelength, and a value for a range is a mean over photon energy. The dip is the lowest clear local minimum from 390 to 750 nm, and its place is only rough.", "The lowest plasmon is taken as the first energy at which ε₁ rises through zero with an ε₂ under 2, or under 5 if that zero is sharp. The strongest peak of energy loss can lie far higher. Over 8 eV ε₁ often grazes zero, so the plasmon can be many eV wide, and another zero could have counted. Its energy hasn't been tested against measurement."], "structure": {"origin_choice": 2, "cell": {"a": 5.966, "c": 11.866}, "sites": [["Ir", "4a", 0, 0.75, 0.125], ["Pt", "4b", 0, 0.25, 0.375], ["Ge", "16f", 0.2445, 0, 0]], "relaxed_in": "r²SCAN", "starting_structure": "a calculated one from the Alexandria database"}, "values": {"unscreened_plasma_energy_of_free_electrons_eV": 5.2, "least_unscreened_plasma_energy_over_polarisations_eV": 5.09, "polarisation_of_plasmon_and_onset": "none, as they are those of the mean ε", "lowest_plasmon_eV": 20.37, "interband_onset_eV": null, "reflectance_percent": {"450 nm": 49, "550 nm": 52, "633 nm": 59, "650 nm": 61}, "permittivity_at_633_nm": {"ε1": -6.3, "ε2": 16}, "dip_in_reflectance": {"wavelength_nm": 500, "reflectance_percent": 47}, "interband_ε2": {"0.5 eV": 46, "0.75 eV": 37, "1 eV": 35, "1.25 eV": 35, "1.5 eV": 30, "2 eV": 15, "3 eV": 14, "5 eV": 10}, "plasmonic_quality_−ε1/ε2_at_633_nm": 0.39, "colour_CIELAB": {"L*": 77, "a*": 5, "b*": 4, "C*": 7}, "sunlight_absorbed_by_an_opaque_piece_percent": 38, "daylight_through_a_10_nm_film_percent": 30, "width_of_hyperbolic_range_eV": 0.0, "absorption_of_a_small_sphere_in_water_um2_per_um3": {"400 to 700 nm": 17, "700 to 1350 nm": 4.5}, "mean_interband_ε2_from_800_to_2500_nm": 36}, "ground_state": {"method": "r²SCAN", "program": "dft", "energy_above_hull_meV_per_atom": 29, "magnetic_order": "none"}, "notes_on_the_results": {"notes": ["The free electrons' plasma energy is 5.20 eV (5.1 across c and 5.4 along c). The mean ε₁ first rises through zero at 2.42 eV, but with an ε₂ of 13 that is too damped to count as a plasmon. The lowest zero that is sharp, or has little loss, is the plasmon at 20.37 eV.", "Up to 8 eV, the mean ε₂ of the transitions between bands has a local peak of 14 at 6.2 eV. It is already over 1 at 0.3 eV, the lowest energy that is looked at, so no onset is given. A clear window, in which it stays under 1 just above the plasmon, is looked for only where the plasmon lies under 5 eV.", "Between 0.5 and 5 eV, a small sphere of it in water absorbs with its most prominent peak at 3.92 eV, where its cross-section for each volume is 44 μm² per μm³ and ε is −0.43 + 8.2i for the polarisation that absorbs most. The sphere's plasmon needs ε₁ near −3.5 and a small ε₂.", "From 2.85 eV to 3.24 eV, ε₁ is negative for one polarisation and positive for another, and that is the widest of several such stretches. But to count as hyperbolic it has to be larger in size than ε₂ in both, and no such range is 0.05 eV wide. Within that stretch it comes nearest at 3.14 eV, where ε is −0.71 + 14i across c and 0.68 + 14i along c."]}, "run_times": {"this_property": ["r²SCAN single point with independent-particle optics (12 atoms, 288 k-points, 144-point k-mesh for the optics, 177 bands, k·p interpolation between the k-points): 1.9 min on 4 vCPUs (AMD EPYC)."]}}